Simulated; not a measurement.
{"formula": "YTiSbO6", "space_group": "P-31c", "property": "Mössbauer parameters", "of": {"nucleus": "121Sb"}, "method": {"name": "r²SCAN", "program": "dft", "known_error": "In our tests its isomer shifts missed 16 measured ones by 0.5 mm/s on average, and its quadrupole couplings missed 83 measured ones of various elements, three of them Sb's, by 10% in the median."}, "notes": ["The parameters are for atoms at rest. Velocities are for the γ ray of 37.13 keV. The coupling is eQVzz, for the ground level's tabulated quadrupole moment Q of −543 mb (Stone, IAEA, INDC(NDS)-0833, 2021).", "The isomer shift is against InSb, from the density at the nucleus by a straight line that is fitted to the measured shifts of 16 sites. In our tests that line put InSb itself at +0.47 mm/s, and not at zero. How well it ranks similar crystals hasn't been tested.", "Spin–orbit coupling is left out, which can move the gradients at and beside Sb. In our tests it moved some heavy elements' by next to nothing, and Bi's in Bi₂Se₃ by over half.", "The remaining notes are on the crystal's structure and ground state.", "In a wide-gap oxide of Ti, V, Nb, Ta, Mo or W, the gap in r²SCAN is typically 0 to 15% below the measured edge of absorption, by our tests."], "values": {"sites": {"Sb": {"isomer_shift_mm_per_s": 8.28, "quadrupole_coupling_mm_per_s": -1.16, "Vzz_1e21_V_per_m2": 2.64, "asymmetry": 0, "Vzz_axis": "along c"}}}, "structure": {"cell": {"a": 5.17, "c": 9.718}, "sites": [["Y", "2b", 0, 0, 0], ["Ti", "2c", "1/3", "2/3", 0.25], ["Sb", "2d", "2/3", "1/3", 0.25], ["O", "12i", 0.002, 0.3626, 0.1392]], "relaxed_in": "r²SCAN", "starting_structure": "a calculated one from the Alexandria database"}, "ground_state": {"method": "r²SCAN", "program": "dft", "energy_above_hull_meV_per_atom": 20, "magnetic_order": "none"}, "notes_on_the_results": {"notes": ["By Löwdin's projections, Sb's valence shell holds 0.97 s and 1.77 p electrons, of which the p orbital along the axis of Vzz holds 0.58 electrons, and the two across it 0.59 each on average. These counts move charge from anions to cations, so they compare only between sites with like neighbours, and to about 0.03 electron. In our tests an imbalance of under 0.2 electron followed the gradient poorly. In a few test crystals an s electron was worth about −19 mm/s of shift, and a p electron +1."]}, "run_times": {"this_property": ["r²SCAN single point with electric field gradients (18 atoms, 196 k-points): 10 s on 4 vCPUs (AMD EPYC).", "r²SCAN single point (18 atoms, 196 k-points): 18 s on 4 vCPUs (AMD EPYC).", "Together these used 1.9 vCPU-minutes."]}}